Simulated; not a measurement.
{"series": "on several surfaces: AlMe₂(OiPr) monomer dissociates at its bond to Me", "what_changes": "the surface", "about": "These values are gathered from the members' own records, and the series may have further members that aren't given here. A pair of members is compared in the methods that have both. The methods disagree on it if two put it in opposite orders, each by more than any stated margin, and it's otherwise too close to tell if one is within that margin. Signs are counted likewise. A percentage is null where the mean size is within the margin. Agreement between methods doesn't show that they're right.", "quantities": [{"quantity": "the barrier from the lowest earlier minimum on the surface to the saddle, in eV", "methods_and_checks": [{"for": ["bare amorphous InGaZnO₄", "bare anatase TiO₂(101)", "bare monoclinic HfO₂(-111)", "bare monoclinic ZrO₂(-111)", "bare α-Al₂O₃(0001)"], "about": "Plane-wave PAW DFT on slabs in VASP 6.6.1, with no zero-point terms. A learned potential proposed the structures, r²SCAN+rVV10 converged them, and any other method is a single point on those. This sort of step missed our check against measurements. Against 2 measured activation energies of water's and methanol's sticking on Si(001), with zero-point terms added, r²SCAN+rVV10 was off by 0.45 eV on average (123% of their mean size), and too low in each. On the same structures the error was 0.27 eV (74%) in HSE06-D3(BJ), 0.33 eV (92%) in rev-vdW-DF2, 0.15 eV (40%) in RPBE. An apparent activation energy of sticking is only a rough measure of the saddle's energy from the gas. No precursor was checked. These checks, and any counts of repeated searches, are from calculations in our DFT code, another code. On our DFT code's structures for 81 cases, VASP's barriers and energies differed from that code's by a mean 0.016 eV in r²SCAN+rVV10 (1.4% of their mean size), by 0.009 eV or less in HSE06-D3(BJ) and RPBE (under 1%), and by 0.031 eV in rev-vdW-DF2 (3%). In the 38 quickest of 64 cases that were repeated whole, r²SCAN+rVV10's values differed by a median 0.013 eV (1%). But three of those searches ended with another path or site, and had values up to fourfold, or 1.5 eV, apart. RPBE has no dispersion term, so can put a state that dispersion binds, as it does a large adsorbed molecule, far too high. The methods' agreement is therefore also counted without it."}, {"for": ["bare α-quartz SiO₂(0001), closed by siloxane bridges"], "about": "Plane-wave PAW DFT on slabs in VASP 6.6.1, with no zero-point terms. A learned potential proposed the structures, r²SCAN+rVV10 converged them, and any other method is a single point on those. This sort of step missed our check against measurements. Against 2 measured activation energies of water's and methanol's sticking on Si(001), with zero-point terms added, r²SCAN+rVV10 was off by 0.45 eV on average (123% of their mean size), and too low in each. On the same structures the error was 0.27 eV (74%) in HSE06-D3(BJ), 0.33 eV (92%) in rev-vdW-DF2, 0.15 eV (40%) in RPBE. An apparent activation energy of sticking is only a rough measure of the saddle's energy from the gas. No precursor was checked. These checks, and any counts of repeated searches, are from calculations in our DFT code, another code. On our DFT code's structures for 81 cases, VASP's barriers and energies differed from that code's by a mean 0.016 eV in r²SCAN+rVV10 (1.4% of their mean size), by 0.009 eV or less in HSE06-D3(BJ) and RPBE (under 1%), and by 0.031 eV in rev-vdW-DF2 (3%). In the 38 quickest of 64 cases that were repeated whole, r²SCAN+rVV10's values differed by a median 0.013 eV (1%). But three of those searches ended with another path or site, and had values up to fourfold, or 1.5 eV, apart. RPBE has no dispersion term, so can put a state that dispersion binds, as it does a large adsorbed molecule, far too high. The methods' agreement is therefore also counted without it. A value “on a cluster” is a hybrid's on the slab, corrected to the named method on a cluster that is cut from it, and so isn't independent of that hybrid's."}], "members": [{"member": "bare amorphous InGaZnO₄", "note": "Its own record lists a doubt. It lies at whichever site of one amorphous patch its own search chose, so a difference from another member can be that of their sites.", "r²SCAN+rVV10": 0.34, "HSE06-D3(BJ)": 0.42, "rev-vdW-DF2": 0.47, "RPBE": 0.93}, {"member": "bare anatase TiO₂(101)", "note": "Its own record lists a doubt. DFT also found a path with no barrier, whose end or products lie higher.", "r²SCAN+rVV10": 0.81, "HSE06-D3(BJ)": 0.79, "rev-vdW-DF2": 0.81, "RPBE": 0.84}, {"member": "bare monoclinic HfO₂(-111)", "note": "Its own record lists a doubt.", "r²SCAN+rVV10": 0.61, "HSE06-D3(BJ)": 0.58, "rev-vdW-DF2": 0.62, "RPBE": 0.83}, {"member": "bare monoclinic ZrO₂(-111)", "r²SCAN+rVV10": 0.65, "HSE06-D3(BJ)": 0.61, "rev-vdW-DF2": 0.64, "RPBE": 0.84}, {"member": "bare α-Al₂O₃(0001)", "note": "A path with no barrier was found."}, {"member": "bare α-quartz SiO₂(0001), closed by siloxane bridges", "note": "Its value was withheld."}], "agreement": {"margin": 0.03, "all methods but RPBE": {"on_each_member's_sign": {"agree": 4, "disagree": 0}, "on_each_pair's_order": {"agree": 5, "disagree": 0, "too_close_to_tell": 1}}, "all methods": {"on_each_member's_sign": {"agree": 4, "disagree": 0}, "on_each_pair's_order": {"agree": 0, "disagree": 3, "too_close_to_tell": 3}}, "HSE06-D3(BJ) against r²SCAN+rVV10": {"on_each_member's_sign": {"agree": 4, "disagree": 0}, "on_each_pair's_order": {"agree": 5, "disagree": 0, "too_close_to_tell": 1}, "mean_difference": -0.0025, "mean_absolute_difference_as_percent_of_the_mean_size": 7.1, "mean_absolute_difference_in_changes_between_members_as_percent_of_their_mean_size": 25.5}, "rev-vdW-DF2 against r²SCAN+rVV10": {"on_each_member's_sign": {"agree": 4, "disagree": 0}, "on_each_pair's_order": {"agree": 5, "disagree": 0, "too_close_to_tell": 1}, "mean_difference": 0.0325, "mean_absolute_difference_as_percent_of_the_mean_size": 6.2, "mean_absolute_difference_in_changes_between_members_as_percent_of_their_mean_size": 29.7}, "RPBE against r²SCAN+rVV10": {"on_each_member's_sign": {"agree": 4, "disagree": 0}, "on_each_pair's_order": {"agree": 0, "disagree": 3, "too_close_to_tell": 3}, "mean_difference": 0.257, "mean_absolute_difference_as_percent_of_the_mean_size": 42.7, "mean_absolute_difference_in_changes_between_members_as_percent_of_their_mean_size": 117.9}}}, {"quantity": "the largest rise on the whole way from the reactants to the products, any desorption included, in eV", "methods_and_checks": [{"for": ["bare amorphous InGaZnO₄", "bare anatase TiO₂(101)", "bare monoclinic HfO₂(-111)", "bare monoclinic ZrO₂(-111)", "bare α-Al₂O₃(0001)"], "about": "Plane-wave PAW DFT on slabs in VASP 6.6.1, with no zero-point terms. A learned potential proposed the structures, r²SCAN+rVV10 converged them, and any other method is a single point on those. This sort of step missed our check against measurements. Against 2 measured activation energies of water's and methanol's sticking on Si(001), with zero-point terms added, r²SCAN+rVV10 was off by 0.45 eV on average (123% of their mean size), and too low in each. On the same structures the error was 0.27 eV (74%) in HSE06-D3(BJ), 0.33 eV (92%) in rev-vdW-DF2, 0.15 eV (40%) in RPBE. An apparent activation energy of sticking is only a rough measure of the saddle's energy from the gas. No precursor was checked. These checks, and any counts of repeated searches, are from calculations in our DFT code, another code. On our DFT code's structures for 81 cases, VASP's barriers and energies differed from that code's by a mean 0.016 eV in r²SCAN+rVV10 (1.4% of their mean size), by 0.009 eV or less in HSE06-D3(BJ) and RPBE (under 1%), and by 0.031 eV in rev-vdW-DF2 (3%). In the 38 quickest of 64 cases that were repeated whole, r²SCAN+rVV10's values differed by a median 0.013 eV (1%). But three of those searches ended with another path or site, and had values up to fourfold, or 1.5 eV, apart. RPBE has no dispersion term, so can put a state that dispersion binds, as it does a large adsorbed molecule, far too high. The methods' agreement is therefore also counted without it."}, {"for": ["bare α-quartz SiO₂(0001), closed by siloxane bridges"], "about": "Plane-wave PAW DFT on slabs in VASP 6.6.1, with no zero-point terms. A learned potential proposed the structures, r²SCAN+rVV10 converged them, and any other method is a single point on those. This sort of step missed our check against measurements. Against 2 measured activation energies of water's and methanol's sticking on Si(001), with zero-point terms added, r²SCAN+rVV10 was off by 0.45 eV on average (123% of their mean size), and too low in each. On the same structures the error was 0.27 eV (74%) in HSE06-D3(BJ), 0.33 eV (92%) in rev-vdW-DF2, 0.15 eV (40%) in RPBE. An apparent activation energy of sticking is only a rough measure of the saddle's energy from the gas. No precursor was checked. These checks, and any counts of repeated searches, are from calculations in our DFT code, another code. On our DFT code's structures for 81 cases, VASP's barriers and energies differed from that code's by a mean 0.016 eV in r²SCAN+rVV10 (1.4% of their mean size), by 0.009 eV or less in HSE06-D3(BJ) and RPBE (under 1%), and by 0.031 eV in rev-vdW-DF2 (3%). In the 38 quickest of 64 cases that were repeated whole, r²SCAN+rVV10's values differed by a median 0.013 eV (1%). But three of those searches ended with another path or site, and had values up to fourfold, or 1.5 eV, apart. RPBE has no dispersion term, so can put a state that dispersion binds, as it does a large adsorbed molecule, far too high. The methods' agreement is therefore also counted without it. A value “on a cluster” is a hybrid's on the slab, corrected to the named method on a cluster that is cut from it, and so isn't independent of that hybrid's."}], "members": [{"member": "bare amorphous InGaZnO₄", "note": "Its own record lists a doubt. It lies at whichever site of one amorphous patch its own search chose, so a difference from another member can be that of their sites.", "r²SCAN+rVV10": 0.34, "HSE06-D3(BJ)": 0.42, "rev-vdW-DF2": 0.47, "RPBE": 0.93}, {"member": "bare anatase TiO₂(101)", "note": "Its own record lists a doubt. DFT also found a path with no barrier, whose end or products lie higher.", "r²SCAN+rVV10": 0.81, "HSE06-D3(BJ)": 0.79, "rev-vdW-DF2": 0.81, "RPBE": 0.84}, {"member": "bare monoclinic HfO₂(-111)", "note": "Its own record lists a doubt.", "r²SCAN+rVV10": 0.61, "HSE06-D3(BJ)": 0.58, "rev-vdW-DF2": 0.62, "RPBE": 0.83}, {"member": "bare monoclinic ZrO₂(-111)", "r²SCAN+rVV10": 0.65, "HSE06-D3(BJ)": 0.61, "rev-vdW-DF2": 0.64, "RPBE": 0.84}, {"member": "bare α-Al₂O₃(0001)", "note": "A path with no barrier was found. The rise from the adsorbed complex is unknown."}, {"member": "bare α-quartz SiO₂(0001), closed by siloxane bridges", "note": "Its value was withheld."}], "agreement": {"margin": 0.03, "all methods but RPBE": {"on_each_member's_sign": {"agree": 4, "disagree": 0}, "on_each_pair's_order": {"agree": 5, "disagree": 0, "too_close_to_tell": 1}}, "all methods": {"on_each_member's_sign": {"agree": 4, "disagree": 0}, "on_each_pair's_order": {"agree": 0, "disagree": 3, "too_close_to_tell": 3}}, "HSE06-D3(BJ) against r²SCAN+rVV10": {"on_each_member's_sign": {"agree": 4, "disagree": 0}, "on_each_pair's_order": {"agree": 5, "disagree": 0, "too_close_to_tell": 1}, "mean_difference": -0.0025, "mean_absolute_difference_as_percent_of_the_mean_size": 7.1, "mean_absolute_difference_in_changes_between_members_as_percent_of_their_mean_size": 25.5}, "rev-vdW-DF2 against r²SCAN+rVV10": {"on_each_member's_sign": {"agree": 4, "disagree": 0}, "on_each_pair's_order": {"agree": 5, "disagree": 0, "too_close_to_tell": 1}, "mean_difference": 0.0325, "mean_absolute_difference_as_percent_of_the_mean_size": 6.2, "mean_absolute_difference_in_changes_between_members_as_percent_of_their_mean_size": 29.7}, "RPBE against r²SCAN+rVV10": {"on_each_member's_sign": {"agree": 4, "disagree": 0}, "on_each_pair's_order": {"agree": 0, "disagree": 3, "too_close_to_tell": 3}, "mean_difference": 0.257, "mean_absolute_difference_as_percent_of_the_mean_size": 42.7, "mean_absolute_difference_in_changes_between_members_as_percent_of_their_mean_size": 117.9}}}, {"quantity": "the saddle's energy from the gas, in eV", "methods_and_checks": [{"for": ["bare amorphous InGaZnO₄", "bare anatase TiO₂(101)", "bare monoclinic HfO₂(-111)", "bare monoclinic ZrO₂(-111)", "bare α-Al₂O₃(0001)"], "about": "Plane-wave PAW DFT on slabs in VASP 6.6.1, with no zero-point terms. A learned potential proposed the structures, r²SCAN+rVV10 converged them, and any other method is a single point on those. This sort of step missed our check against measurements. Against 2 measured activation energies of water's and methanol's sticking on Si(001), with zero-point terms added, r²SCAN+rVV10 was off by 0.45 eV on average (123% of their mean size), and too low in each. On the same structures the error was 0.27 eV (74%) in HSE06-D3(BJ), 0.33 eV (92%) in rev-vdW-DF2, 0.15 eV (40%) in RPBE. An apparent activation energy of sticking is only a rough measure of the saddle's energy from the gas. No precursor was checked. These checks, and any counts of repeated searches, are from calculations in our DFT code, another code. On our DFT code's structures for 81 cases, VASP's barriers and energies differed from that code's by a mean 0.016 eV in r²SCAN+rVV10 (1.4% of their mean size), by 0.009 eV or less in HSE06-D3(BJ) and RPBE (under 1%), and by 0.031 eV in rev-vdW-DF2 (3%). In the 38 quickest of 64 cases that were repeated whole, r²SCAN+rVV10's values differed by a median 0.013 eV (1%). But three of those searches ended with another path or site, and had values up to fourfold, or 1.5 eV, apart. RPBE has no dispersion term, so can put a state that dispersion binds, as it does a large adsorbed molecule, far too high. The methods' agreement is therefore also counted without it."}, {"for": ["bare α-quartz SiO₂(0001), closed by siloxane bridges"], "about": "Plane-wave PAW DFT on slabs in VASP 6.6.1, with no zero-point terms. A learned potential proposed the structures, r²SCAN+rVV10 converged them, and any other method is a single point on those. This sort of step missed our check against measurements. Against 2 measured activation energies of water's and methanol's sticking on Si(001), with zero-point terms added, r²SCAN+rVV10 was off by 0.45 eV on average (123% of their mean size), and too low in each. On the same structures the error was 0.27 eV (74%) in HSE06-D3(BJ), 0.33 eV (92%) in rev-vdW-DF2, 0.15 eV (40%) in RPBE. An apparent activation energy of sticking is only a rough measure of the saddle's energy from the gas. No precursor was checked. These checks, and any counts of repeated searches, are from calculations in our DFT code, another code. On our DFT code's structures for 81 cases, VASP's barriers and energies differed from that code's by a mean 0.016 eV in r²SCAN+rVV10 (1.4% of their mean size), by 0.009 eV or less in HSE06-D3(BJ) and RPBE (under 1%), and by 0.031 eV in rev-vdW-DF2 (3%). In the 38 quickest of 64 cases that were repeated whole, r²SCAN+rVV10's values differed by a median 0.013 eV (1%). But three of those searches ended with another path or site, and had values up to fourfold, or 1.5 eV, apart. RPBE has no dispersion term, so can put a state that dispersion binds, as it does a large adsorbed molecule, far too high. The methods' agreement is therefore also counted without it. A value “on a cluster” is a hybrid's on the slab, corrected to the named method on a cluster that is cut from it, and so isn't independent of that hybrid's."}], "members": [{"member": "bare amorphous InGaZnO₄", "note": "Its own record lists a doubt. It lies at whichever site of one amorphous patch its own search chose, so a difference from another member can be that of their sites.", "r²SCAN+rVV10": -3.09, "HSE06-D3(BJ)": -2.99, "rev-vdW-DF2": -2.5, "RPBE": -0.74}, {"member": "bare anatase TiO₂(101)", "note": "Its own record lists a doubt. DFT also found a path with no barrier, whose end or products lie higher.", "r²SCAN+rVV10": -1.9, "HSE06-D3(BJ)": -1.94, "rev-vdW-DF2": -1.53, "RPBE": 0.09}, {"member": "bare monoclinic HfO₂(-111)", "note": "Its own record lists a doubt.", "r²SCAN+rVV10": -2.89, "HSE06-D3(BJ)": -3.0, "rev-vdW-DF2": -2.43, "RPBE": -0.64}, {"member": "bare monoclinic ZrO₂(-111)", "r²SCAN+rVV10": -2.67, "HSE06-D3(BJ)": -2.86, "rev-vdW-DF2": -2.28, "RPBE": -0.5}, {"member": "bare α-Al₂O₃(0001)", "note": "A path with no barrier was found."}, {"member": "bare α-quartz SiO₂(0001), closed by siloxane bridges", "note": "Its value was withheld."}], "agreement": {"margin": 0.03, "all methods but RPBE": {"on_each_member's_sign": {"agree": 4, "disagree": 0}, "on_each_pair's_order": {"agree": 5, "disagree": 0, "too_close_to_tell": 1}}, "all methods": {"on_each_member's_sign": {"agree": 3, "disagree": 1}, "on_each_pair's_order": {"agree": 5, "disagree": 0, "too_close_to_tell": 1}}, "HSE06-D3(BJ) against r²SCAN+rVV10": {"on_each_member's_sign": {"agree": 4, "disagree": 0}, "on_each_pair's_order": {"agree": 5, "disagree": 0, "too_close_to_tell": 1}, "mean_difference": -0.06, "mean_absolute_difference_as_percent_of_the_mean_size": 4.2, "mean_absolute_difference_in_changes_between_members_as_percent_of_their_mean_size": 24.8}, "rev-vdW-DF2 against r²SCAN+rVV10": {"on_each_member's_sign": {"agree": 4, "disagree": 0}, "on_each_pair's_order": {"agree": 6, "disagree": 0}, "mean_difference": 0.452, "mean_absolute_difference_as_percent_of_the_mean_size": 17.2, "mean_absolute_difference_in_changes_between_members_as_percent_of_their_mean_size": 19.3}, "RPBE against r²SCAN+rVV10": {"on_each_member's_sign": {"agree": 3, "disagree": 1}, "on_each_pair's_order": {"agree": 6, "disagree": 0}, "mean_difference": 2.19, "mean_absolute_difference_as_percent_of_the_mean_size": 83.0, "mean_absolute_difference_in_changes_between_members_as_percent_of_their_mean_size": 30.6}}}, {"quantity": "the adsorption energy, in eV", "methods_and_checks": [{"for": ["bare amorphous InGaZnO₄", "bare anatase TiO₂(101)", "bare monoclinic HfO₂(-111)", "bare monoclinic ZrO₂(-111)", "bare α-Al₂O₃(0001)"], "about": "Plane-wave PAW DFT on slabs in VASP 6.6.1, with no zero-point terms. A learned potential proposed the structures, r²SCAN+rVV10 converged them, and any other method is a single point on those. This sort of step missed our check against measurements. Against 2 measured activation energies of water's and methanol's sticking on Si(001), with zero-point terms added, r²SCAN+rVV10 was off by 0.45 eV on average (123% of their mean size), and too low in each. On the same structures the error was 0.27 eV (74%) in HSE06-D3(BJ), 0.33 eV (92%) in rev-vdW-DF2, 0.15 eV (40%) in RPBE. An apparent activation energy of sticking is only a rough measure of the saddle's energy from the gas. No precursor was checked. These checks, and any counts of repeated searches, are from calculations in our DFT code, another code. On our DFT code's structures for 81 cases, VASP's barriers and energies differed from that code's by a mean 0.016 eV in r²SCAN+rVV10 (1.4% of their mean size), by 0.009 eV or less in HSE06-D3(BJ) and RPBE (under 1%), and by 0.031 eV in rev-vdW-DF2 (3%). In the 38 quickest of 64 cases that were repeated whole, r²SCAN+rVV10's values differed by a median 0.013 eV (1%). But three of those searches ended with another path or site, and had values up to fourfold, or 1.5 eV, apart. RPBE has no dispersion term, so can put a state that dispersion binds, as it does a large adsorbed molecule, far too high. The methods' agreement is therefore also counted without it."}, {"for": ["bare α-quartz SiO₂(0001), closed by siloxane bridges"], "about": "Plane-wave PAW DFT on slabs in VASP 6.6.1, with no zero-point terms. A learned potential proposed the structures, r²SCAN+rVV10 converged them, and any other method is a single point on those. This sort of step missed our check against measurements. Against 2 measured activation energies of water's and methanol's sticking on Si(001), with zero-point terms added, r²SCAN+rVV10 was off by 0.45 eV on average (123% of their mean size), and too low in each. On the same structures the error was 0.27 eV (74%) in HSE06-D3(BJ), 0.33 eV (92%) in rev-vdW-DF2, 0.15 eV (40%) in RPBE. An apparent activation energy of sticking is only a rough measure of the saddle's energy from the gas. No precursor was checked. These checks, and any counts of repeated searches, are from calculations in our DFT code, another code. On our DFT code's structures for 81 cases, VASP's barriers and energies differed from that code's by a mean 0.016 eV in r²SCAN+rVV10 (1.4% of their mean size), by 0.009 eV or less in HSE06-D3(BJ) and RPBE (under 1%), and by 0.031 eV in rev-vdW-DF2 (3%). In the 38 quickest of 64 cases that were repeated whole, r²SCAN+rVV10's values differed by a median 0.013 eV (1%). But three of those searches ended with another path or site, and had values up to fourfold, or 1.5 eV, apart. RPBE has no dispersion term, so can put a state that dispersion binds, as it does a large adsorbed molecule, far too high. The methods' agreement is therefore also counted without it. A value “on a cluster” is a hybrid's on the slab, corrected to the named method on a cluster that is cut from it, and so isn't independent of that hybrid's."}], "members": [{"member": "bare amorphous InGaZnO₄", "note": "Its own record lists a doubt. It lies at whichever site of one amorphous patch its own search chose, so a difference from another member can be that of their sites.", "r²SCAN+rVV10": -3.43, "HSE06-D3(BJ)": -3.41, "rev-vdW-DF2": -2.97, "RPBE": -1.67}, {"member": "bare anatase TiO₂(101)", "note": "Its own record lists a doubt.", "r²SCAN+rVV10": -2.7, "HSE06-D3(BJ)": -2.72, "rev-vdW-DF2": -2.34, "RPBE": -0.75}, {"member": "bare monoclinic HfO₂(-111)", "note": "Its own record lists a doubt.", "r²SCAN+rVV10": -3.5, "HSE06-D3(BJ)": -3.58, "rev-vdW-DF2": -3.05, "RPBE": -1.46}, {"member": "bare monoclinic ZrO₂(-111)", "r²SCAN+rVV10": -3.32, "HSE06-D3(BJ)": -3.47, "rev-vdW-DF2": -2.92, "RPBE": -1.34}, {"member": "bare α-Al₂O₃(0001)", "r²SCAN+rVV10": -5.17, "HSE06-D3(BJ)": -5.17, "rev-vdW-DF2": -4.72, "RPBE": -2.96}, {"member": "bare α-quartz SiO₂(0001), closed by siloxane bridges", "note": "Its own record lists a doubt.", "r²SCAN+rVV10": -1.09, "HSE06-D3(BJ)": -1.11, "rev-vdW-DF2": -0.96, "RPBE": 0.54, "ωB97M-V on a cluster": -1.16}], "agreement": {"margin": 0.03, "all methods but RPBE and ωB97M-V on a cluster": {"on_each_member's_sign": {"agree": 6, "disagree": 0}, "on_each_pair's_order": {"agree": 14, "disagree": 1}}, "all methods": {"on_each_member's_sign": {"agree": 5, "disagree": 1}, "on_each_pair's_order": {"agree": 13, "disagree": 2}}, "HSE06-D3(BJ) against r²SCAN+rVV10": {"on_each_member's_sign": {"agree": 6, "disagree": 0}, "on_each_pair's_order": {"agree": 14, "disagree": 1}, "mean_difference": -0.0417, "mean_absolute_difference_as_percent_of_the_mean_size": 1.5, "mean_absolute_difference_in_changes_between_members_as_percent_of_their_mean_size": 4.8}, "rev-vdW-DF2 against r²SCAN+rVV10": {"on_each_member's_sign": {"agree": 6, "disagree": 0}, "on_each_pair's_order": {"agree": 15, "disagree": 0}, "mean_difference": 0.375, "mean_absolute_difference_as_percent_of_the_mean_size": 11.7, "mean_absolute_difference_in_changes_between_members_as_percent_of_their_mean_size": 8.6}, "RPBE against r²SCAN+rVV10": {"on_each_member's_sign": {"agree": 5, "disagree": 1}, "on_each_pair's_order": {"agree": 14, "disagree": 1}, "mean_difference": 1.93, "mean_absolute_difference_as_percent_of_the_mean_size": 60.2, "mean_absolute_difference_in_changes_between_members_as_percent_of_their_mean_size": 16.5}}}, {"quantity": "the reaction energy, in eV", "methods_and_checks": [{"for": ["bare amorphous InGaZnO₄", "bare anatase TiO₂(101)", "bare monoclinic HfO₂(-111)", "bare monoclinic ZrO₂(-111)", "bare α-Al₂O₃(0001)"], "about": "Plane-wave PAW DFT on slabs in VASP 6.6.1, with no zero-point terms. A learned potential proposed the structures, r²SCAN+rVV10 converged them, and any other method is a single point on those. This sort of step missed our check against measurements. Against 2 measured activation energies of water's and methanol's sticking on Si(001), with zero-point terms added, r²SCAN+rVV10 was off by 0.45 eV on average (123% of their mean size), and too low in each. On the same structures the error was 0.27 eV (74%) in HSE06-D3(BJ), 0.33 eV (92%) in rev-vdW-DF2, 0.15 eV (40%) in RPBE. An apparent activation energy of sticking is only a rough measure of the saddle's energy from the gas. No precursor was checked. These checks, and any counts of repeated searches, are from calculations in our DFT code, another code. On our DFT code's structures for 81 cases, VASP's barriers and energies differed from that code's by a mean 0.016 eV in r²SCAN+rVV10 (1.4% of their mean size), by 0.009 eV or less in HSE06-D3(BJ) and RPBE (under 1%), and by 0.031 eV in rev-vdW-DF2 (3%). In the 38 quickest of 64 cases that were repeated whole, r²SCAN+rVV10's values differed by a median 0.013 eV (1%). But three of those searches ended with another path or site, and had values up to fourfold, or 1.5 eV, apart. RPBE has no dispersion term, so can put a state that dispersion binds, as it does a large adsorbed molecule, far too high. The methods' agreement is therefore also counted without it."}, {"for": ["bare α-quartz SiO₂(0001), closed by siloxane bridges"], "about": "Plane-wave PAW DFT on slabs in VASP 6.6.1, with no zero-point terms. A learned potential proposed the structures, r²SCAN+rVV10 converged them, and any other method is a single point on those. This sort of step missed our check against measurements. Against 2 measured activation energies of water's and methanol's sticking on Si(001), with zero-point terms added, r²SCAN+rVV10 was off by 0.45 eV on average (123% of their mean size), and too low in each. On the same structures the error was 0.27 eV (74%) in HSE06-D3(BJ), 0.33 eV (92%) in rev-vdW-DF2, 0.15 eV (40%) in RPBE. An apparent activation energy of sticking is only a rough measure of the saddle's energy from the gas. No precursor was checked. These checks, and any counts of repeated searches, are from calculations in our DFT code, another code. On our DFT code's structures for 81 cases, VASP's barriers and energies differed from that code's by a mean 0.016 eV in r²SCAN+rVV10 (1.4% of their mean size), by 0.009 eV or less in HSE06-D3(BJ) and RPBE (under 1%), and by 0.031 eV in rev-vdW-DF2 (3%). In the 38 quickest of 64 cases that were repeated whole, r²SCAN+rVV10's values differed by a median 0.013 eV (1%). But three of those searches ended with another path or site, and had values up to fourfold, or 1.5 eV, apart. RPBE has no dispersion term, so can put a state that dispersion binds, as it does a large adsorbed molecule, far too high. The methods' agreement is therefore also counted without it. A value “on a cluster” is a hybrid's on the slab, corrected to the named method on a cluster that is cut from it, and so isn't independent of that hybrid's."}], "members": [{"member": "bare amorphous InGaZnO₄", "note": "Its own record lists a doubt. It lies at whichever site of one amorphous patch its own search chose, so a difference from another member can be that of their sites.", "r²SCAN+rVV10": -4.65, "HSE06-D3(BJ)": -4.56, "rev-vdW-DF2": -4.15, "RPBE": -2.51}, {"member": "bare anatase TiO₂(101)", "note": "Its own record lists a doubt. In RPBE another of its products lies lower.", "r²SCAN+rVV10": -3.09, "HSE06-D3(BJ)": -3.19, "rev-vdW-DF2": -2.59, "RPBE": -0.72}, {"member": "bare monoclinic HfO₂(-111)", "note": "Its own record lists a doubt.", "r²SCAN+rVV10": -3.19, "HSE06-D3(BJ)": -3.32, "rev-vdW-DF2": -2.67, "RPBE": -0.87}, {"member": "bare monoclinic ZrO₂(-111)", "note": "In RPBE another of its products lies lower.", "r²SCAN+rVV10": -3.14, "HSE06-D3(BJ)": -3.28, "rev-vdW-DF2": -2.69, "RPBE": -0.75}, {"member": "bare α-Al₂O₃(0001)", "note": "In RPBE another of its products lies lower.", "r²SCAN+rVV10": -5.22, "HSE06-D3(BJ)": -5.23, "rev-vdW-DF2": -4.78, "RPBE": -3.06}, {"member": "bare α-quartz SiO₂(0001), closed by siloxane bridges", "note": "Its value was withheld."}], "agreement": {"margin": 0.03, "all methods but RPBE": {"on_each_member's_sign": {"agree": 5, "disagree": 0}, "on_each_pair's_order": {"agree": 9, "disagree": 0, "too_close_to_tell": 1}}, "all methods": {"on_each_member's_sign": {"agree": 5, "disagree": 0}, "on_each_pair's_order": {"agree": 8, "disagree": 0, "too_close_to_tell": 2}}, "HSE06-D3(BJ) against r²SCAN+rVV10": {"on_each_member's_sign": {"agree": 5, "disagree": 0}, "on_each_pair's_order": {"agree": 10, "disagree": 0}, "mean_difference": -0.058, "mean_absolute_difference_as_percent_of_the_mean_size": 2.4, "mean_absolute_difference_in_changes_between_members_as_percent_of_their_mean_size": 10.1}, "rev-vdW-DF2 against r²SCAN+rVV10": {"on_each_member's_sign": {"agree": 5, "disagree": 0}, "on_each_pair's_order": {"agree": 9, "disagree": 0, "too_close_to_tell": 1}, "mean_difference": 0.482, "mean_absolute_difference_as_percent_of_the_mean_size": 12.5, "mean_absolute_difference_in_changes_between_members_as_percent_of_their_mean_size": 3.6}, "RPBE against r²SCAN+rVV10": {"on_each_member's_sign": {"agree": 5, "disagree": 0}, "on_each_pair's_order": {"agree": 9, "disagree": 0, "too_close_to_tell": 1}, "mean_difference": 2.28, "mean_absolute_difference_as_percent_of_the_mean_size": 59.0, "mean_absolute_difference_in_changes_between_members_as_percent_of_their_mean_size": 12.3}}}]}